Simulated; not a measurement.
{"material": "amorphous Ge₀.₆Sc₀.₄O₁.₈ on GaN", "family": "amorphous insulators on GaN and silicon carbide", "design": {"channel": "GaN", "host": "Ge", "guest": "Sc", "share": 0.4, "nitrogen": 0}, "what": "one cell of amorphous Ge₀.₆Sc₀.₄O₁.₈", "formula": "Sc16Ge24O72", "method": "Quenched from the melt with the learned potential PET-MAD, which also gave the vibrations, and relaxed with its cell in r²SCAN (our DFT code). The gap with vibrations is from one snapshot, so its difference from the gap at rest is noisy. A gap is at Γ. It passes over one filled level for every 20 anions, and up to as many empty ones that are spread over fewer than ten atoms. The optical permittivity is from r²SCAN in VASP.", "check_against_measurements": {"summary": "Barriers for holes were compared with 18 photoemission values from three groups, mostly of simple oxides on GaN. A change of insulator within one group's values was 0.63 eV off, against 1.03 eV for predicting no change, but among the metal oxides alone it was hardly better than predicting no change. Barriers for electrons failed the same check (1.6 eV off, no better than no change), and oxynitrides, the interface's own dipole and the other properties are unchecked.", "properties": {"barrier for holes": {"bar": "missed, with an error in a change of 0.63 eV, where 0.5 was allowed and predicting no change gives 1.03", "least_change_taken_as_resolved": "0.65 eV"}}, "failed": {"barrier for electrons": "an error in a change of 1.63 eV, against a bar of 0.50 and 1.60 for predicting no change"}}, "known_limit": "Against 12 measured cases on GaN and SiC, ten of this method's conduction edges were within about 0.8 eV, as often high as low. MgO's was about 3 eV too low, and that of an oxide of Al and Ti 1.5 eV too high. So a change in the barrier for electrons between insulators was no better than predicting none.", "caveats": ["By our own rule, a cell is partly crystallised if its cations' strongest Bragg peak is over half a perfect crystal's. Glassy ones have 0.15 to 0.4 of it, and some lie between.", "The hybrid's gaps of these glasses can miss those of real films by about 2 eV either way. Silica's is 9.9 eV against a measured 8.9 (Afanas'ev and Stesmans, 2000), and MgO's barriers on GaN are 2.3 eV for holes and 0.1 for electrons, against a measured 1.2 and 2.8 (Supardan and colleagues, 2019)."], "quench_ps": 15.3, "partly_crystallised": false, "density_g_cm3": 3.969, "optical_permittivity_zz": 3.207, "gap_ev": {"r2scan": 3.813, "hse06": 4.969, "dielectric_dependent_pbe0": 6.349, "dielectric_dependent_pbe0_with_vibrations": 6.036}, "cations": {"Ge": {"anions_around": 4.25, "median_bond_angstrom": 1.767}, "Sc": {"anions_around": 6.0, "median_bond_angstrom": 2.116}}, "largest_force_left_ev_angstrom": 0.029, "structure_from_learned_potential": {"lattice_angstrom": [[11.491, 0.0, 0.0], [0.0, 11.491, 0.0], [0.0, 0.0, 11.491]], "sites_fractional": [["O", 0.8566, 0.1391, 0.5309], ["O", 0.2081, 0.8703, 0.6441], ["O", 0.313, 0.1129, 0.201], ["Ge", 0.9219, 0.7732, 0.6839], ["O", 0.4239, 0.8828, 0.5563], ["Sc", 0.1253, 0.3908, 0.4398], ["Ge", 0.354, 0.4417, 0.9233], ["O", 0.9209, 0.6445, 0.9739], ["Sc", 0.9341, 0.9691, 0.2325], ["O", 0.936, 0.7985, 0.3105], ["O", 0.8521, 0.8996, 0.6124], ["O", 0.1619, 0.3123, 0.754], ["O", 0.5301, 0.3067, 0.2024], ["O", 0.5842, 0.0736, 0.5594], ["O", 0.9652, 0.8649, 0.0884], ["Sc", 0.4825, 0.1305, 0.172], ["Ge", 0.0016, 0.1507, 0.9975], ["Sc", 0.6525, 0.0606, 0.3886], ["O", 0.4693, 0.9479, 0.1401], ["Sc", 0.2466, 0.0733, 0.0455], ["O", 0.2609, 0.6751, 0.5686], ["Ge", 0.5857, 0.5946, 0.0415], ["Ge", 0.3935, 0.6668, 0.2461], ["Ge", 0.4403, 0.0486, 0.8847], ["O", 0.9447, 0.3729, 0.4385], ["O", 0.0738, 0.452, 0.0836], ["O", 0.7176, 0.8865, 0.067], ["O", 0.417, 0.7934, 0.3364], ["Ge", 0.1108, 0.8163, 0.0833], ["O", 0.1218, 0.2237, 0.4698], ["O", 0.3839, 0.3588, 0.7996], ["O", 0.0603, 0.0709, 0.2767], ["Ge", 0.0522, 0.6984, 0.3095], ["O", 0.6757, 0.2337, 0.4017], ["O", 0.7002, 0.6519, 0.9516], ["O", 0.4166, 0.1403, 0.0044], ["Sc", 0.8169, 0.7449, 0.0671], ["O", 0.7897, 0.2941, 0.1733], ["Ge", 0.6185, 0.3471, 0.4806], ["O", 0.4891, 0.4108, 0.4227], ["O", 0.4761, 0.6821, 0.5873], ["Ge", 0.2963, 0.3111, 0.6774], ["O", 0.023, 0.0557, 0.7259], ["O", 0.511, 0.737, 0.0416], ["O", 0.5569, 0.6396, 0.3963], ["Sc", 0.822, 0.5608, 0.8546], ["Ge", 0.1228, 0.0846, 0.4122], ["Ge", 0.781, 0.2608, 0.8581], ["Ge", 0.1505, 0.7805, 0.5321], ["O", 0.0611, 0.4834, 0.5944], ["O", 0.0369, 0.981, 0.4944], ["O", 0.6575, 0.0903, 0.1953], ["Sc", 0.3421, 0.6996, 0.9538], ["O", 0.4772, 0.0547, 0.3525], ["Ge", 0.5166, 0.7803, 0.4649], ["Sc", 0.9132, 0.5443, 0.5099], ["O", 0.7374, 0.1748, 0.7381], ["O", 0.8962, 0.0976, 0.0992], ["O", 0.6419, 0.861, 0.4417], ["O", 0.6998, 0.1869, 0.9688], ["O", 0.0045, 0.7319, 0.5544], ["O", 0.1629, 0.7846, 0.3794], ["O", 0.2844, 0.4149, 0.5619], ["O", 0.8087, 0.982, 0.3495], ["Ge", 0.6897, 0.6109, 0.3273], ["Ge", 0.8661, 0.2922, 0.5413], ["O", 0.2212, 0.3601, 0.2724], ["O", 0.9998, 0.4925, 0.8321], ["O", 0.2467, 0.5483, 0.9055], ["O", 0.7543, 0.4052, 0.8428], ["O", 0.3072, 0.7064, 0.1324], ["Sc", 0.0782, 0.5783, 0.9687], ["O", 0.4654, 0.5463, 0.9457], ["Ge", 0.5695, 0.8807, 0.0466], ["O", 0.0361, 0.5657, 0.3788], ["Sc", 0.3328, 0.9509, 0.2688], ["O", 0.7117, 0.6693, 0.191], ["O", 0.5414, 0.9381, 0.9068], ["Sc", 0.4005, 0.4118, 0.2586], ["O", 0.6965, 0.4578, 0.3211], ["O", 0.2939, 0.0013, 0.8758], ["O", 0.4893, 0.1302, 0.7701], ["O", 0.7535, 0.4042, 0.5451], ["Sc", 0.392, 0.5412, 0.5047], ["O", 0.1272, 0.2177, 0.0668], ["O", 0.9289, 0.2425, 0.9048], ["Ge", 0.7554, 0.1614, 0.1076], ["O", 0.9251, 0.3086, 0.6822], ["Sc", 0.4038, 0.0602, 0.5165], ["O", 0.0042, 0.8206, 0.795], ["O", 0.2582, 0.0141, 0.42], ["O", 0.5564, 0.3062, 0.6174], ["O", 0.0857, 0.0342, 0.955], ["O", 0.1641, 0.761, 0.9527], ["Ge", 0.0425, 0.4001, 0.7211], ["Ge", 0.3559, 0.7754, 0.6515], ["Sc", 0.1299, 0.9424, 0.8037], ["Ge", 0.9426, 0.0337, 0.6039], ["O", 0.3292, 0.5619, 0.3429], ["Ge", 0.6664, 0.3796, 0.1922], ["O", 0.3695, 0.7655, 0.7978], ["O", 0.6607, 0.4617, 0.0667], ["O", 0.4899, 0.558, 0.1846], ["O", 0.0866, 0.6829, 0.1625], ["O", 0.3201, 0.3771, 0.0644], ["Sc", 0.8167, 0.8366, 0.4392], ["Ge", 0.5984, 0.1704, 0.6752], ["O", 0.2051, 0.9223, 0.1388], ["O", 0.8425, 0.6449, 0.6904], ["Ge", 0.1747, 0.3546, 0.1263], ["O", 0.3292, 0.1806, 0.6127], ["O", 0.7945, 0.6535, 0.4307]]}, "structure_after_r2scan": {"lattice_angstrom": [[11.37, -0.219, -0.203], [-0.219, 11.694, -0.191], [-0.203, -0.191, 11.383]], "sites_fractional": [["O", 0.8465, 0.1237, 0.5227], ["O", 0.2124, 0.8686, 0.6422], ["O", 0.3159, 0.0961, 0.2098], ["Ge", 0.9191, 0.7808, 0.6893], ["O", 0.4346, 0.8916, 0.5835], ["Sc", 0.1139, 0.3627, 0.4282], ["Ge", 0.3558, 0.4424, 0.9239], ["O", 0.9242, 0.6372, 0.9685], ["Sc", 0.9002, 0.9564, 0.2024], ["O", 0.9167, 0.7855, 0.2822], ["O", 0.8552, 0.9021, 0.6153], ["O", 0.1524, 0.3154, 0.7413], ["O", 0.5323, 0.309, 0.2218], ["O", 0.5782, 0.0807, 0.5702], ["O", 0.9643, 0.8585, 0.0644], ["Sc", 0.4878, 0.1268, 0.1956], ["Ge", 0.0028, 0.1532, 0.9948], ["Sc", 0.6656, 0.0584, 0.4112], ["O", 0.4862, 0.9451, 0.1557], ["Sc", 0.249, 0.0764, 0.0493], ["O", 0.2564, 0.6718, 0.579], ["Ge", 0.5902, 0.5958, 0.0476], ["Ge", 0.4113, 0.6739, 0.2681], ["Ge", 0.4509, 0.052, 0.8989], ["O", 0.9312, 0.3523, 0.4188], ["O", 0.0747, 0.449, 0.0744], ["O", 0.7337, 0.8832, 0.0892], ["O", 0.4052, 0.804, 0.3682], ["Ge", 0.1076, 0.8113, 0.0689], ["O", 0.116, 0.1997, 0.4444], ["O", 0.3797, 0.3589, 0.7983], ["O", 0.0502, 0.0309, 0.2562], ["Ge", 0.038, 0.6949, 0.2961], ["O", 0.6955, 0.2485, 0.4436], ["O", 0.7019, 0.645, 0.9502], ["O", 0.4253, 0.1387, 0.0225], ["Sc", 0.823, 0.7331, 0.0629], ["O", 0.7939, 0.3084, 0.1802], ["Ge", 0.6199, 0.3667, 0.5081], ["O", 0.4999, 0.4322, 0.4411], ["O", 0.4771, 0.6875, 0.5854], ["Ge", 0.2891, 0.3072, 0.673], ["O", 0.04, 0.0696, 0.7086], ["O", 0.5225, 0.7401, 0.0393], ["O", 0.5544, 0.6708, 0.3691], ["Sc", 0.8165, 0.5604, 0.8443], ["Ge", 0.1179, 0.0572, 0.3922], ["Ge", 0.7826, 0.2637, 0.8635], ["Ge", 0.1447, 0.7693, 0.5365], ["O", 0.0521, 0.4739, 0.5733], ["O", 0.026, 0.9674, 0.4826], ["O", 0.6701, 0.1026, 0.2066], ["Sc", 0.3477, 0.6991, 0.961], ["O", 0.4909, 0.0601, 0.3642], ["Ge", 0.5192, 0.7963, 0.482], ["Sc", 0.9033, 0.5288, 0.4833], ["O", 0.7376, 0.1712, 0.7445], ["O", 0.8944, 0.1056, 0.0941], ["O", 0.6498, 0.8723, 0.4623], ["O", 0.6987, 0.1974, 0.9744], ["O", 0.9961, 0.7271, 0.5593], ["O", 0.1487, 0.7733, 0.3835], ["O", 0.2775, 0.404, 0.5545], ["O", 0.8038, 0.9713, 0.344], ["Ge", 0.687, 0.6178, 0.3209], ["Ge", 0.844, 0.2805, 0.5203], ["O", 0.2225, 0.3643, 0.2715], ["O", 0.9942, 0.4932, 0.8119], ["O", 0.2493, 0.544, 0.9077], ["O", 0.7537, 0.4019, 0.8409], ["O", 0.3318, 0.7399, 0.1588], ["Sc", 0.0796, 0.5708, 0.9578], ["O", 0.4668, 0.5508, 0.945], ["Ge", 0.5824, 0.8823, 0.0585], ["O", 0.0103, 0.5618, 0.3523], ["Sc", 0.3336, 0.9239, 0.2526], ["O", 0.7045, 0.6579, 0.1769], ["O", 0.5567, 0.9498, 0.9233], ["Sc", 0.4042, 0.4203, 0.2612], ["O", 0.7017, 0.4696, 0.3203], ["O", 0.3021, 0.0019, 0.8785], ["O", 0.4891, 0.1401, 0.7876], ["O", 0.7605, 0.4299, 0.5521], ["Sc", 0.3771, 0.5431, 0.5165], ["O", 0.1301, 0.2182, 0.0738], ["O", 0.9337, 0.2464, 0.9041], ["Ge", 0.7591, 0.1746, 0.1133], ["O", 0.9172, 0.2963, 0.6615], ["Sc", 0.3989, 0.0559, 0.5154], ["O", 0.0165, 0.8355, 0.7935], ["O", 0.2563, 0.9972, 0.4098], ["O", 0.5596, 0.3134, 0.6367], ["O", 0.0849, 0.0421, 0.9469], ["O", 0.1691, 0.7395, 0.9517], ["Ge", 0.0316, 0.3967, 0.7022], ["Ge", 0.3576, 0.7802, 0.66], ["Sc", 0.1378, 0.9613, 0.7926], ["Ge", 0.9448, 0.0342, 0.5945], ["O", 0.3349, 0.5657, 0.3496], ["Ge", 0.6661, 0.3852, 0.1917], ["O", 0.3758, 0.7627, 0.8064], ["O", 0.6456, 0.4545, 0.0626], ["O", 0.4828, 0.5585, 0.1826], ["O", 0.0931, 0.6862, 0.1558], ["O", 0.3233, 0.379, 0.0644], ["Sc", 0.8283, 0.8381, 0.4364], ["Ge", 0.5936, 0.1763, 0.6879], ["O", 0.2097, 0.9188, 0.1156], ["O", 0.8246, 0.6667, 0.7056], ["Ge", 0.1765, 0.3594, 0.1221], ["O", 0.3273, 0.1781, 0.6121], ["O", 0.789, 0.6613, 0.4318]]}, "run_times": ["r²SCAN and HSE06 on the channel's crystal in our DFT code (4 atoms): 11 s on 16 vCPUs (Intel Xeon).", "melt, quench and vibrations of the glass with PET-MAD, 6 runs (112 atoms): 1,187 to 1,273 s each on 4 vCPUs (Intel Xeon).", "r²SCAN relaxation of the glass in our DFT code, 6 runs (112 atoms): 120 to 561 s each on 16 vCPUs (AMD EPYC).", "levels of the glass in our DFT code, once with HSE06 and twice with dielectric-dependent PBE0, 6 runs (112 atoms): 342 to 912 s each on 16 vCPUs (AMD EPYC, Intel Xeon).", "melt and quench of the insulator on the channel with PET-MAD, 10 runs (289 atoms): 806 to 1,917 s each on 16 vCPUs (AMD EPYC, Intel Xeon).", "r²SCAN relaxation of the stack in our DFT code, 10 runs (379 atoms): 399 to 1,621 s each on 16 vCPUs (AMD EPYC, Intel Xeon)."]}